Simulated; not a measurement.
{"formula": "Ca4TiTa3N8", "space_group": "R-3m", "property": "Bader charges", "method": {"name": "r²SCAN, with Bader's analysis of the density", "program": "our DFT code", "known_error": "In our tests on over 100 crystals, our DFT code's and VASP's mean charges of an element differed by 0.01 e in the median, and by about 0.3 e at most, in perchlorates, where our DFT code's match a calculation with all the electrons."}, "notes": ["A Bader charge is not an oxidation state: in a salt it's usually smaller, and in an alloy it also counts how the atoms share the space.", "Our own script averages the atoms' charges, and gives any maximum of the density on a bond between two like atoms of a non-metal or metalloid to those atoms.", "Electrons between the atoms, as in an electride, count as an atom's unless the density has a maximum there.", "The values leave out spin–orbit coupling."], "values": {"mean_charges_e": {"Ca": 1.37, "Ti": 1.94, "Ta": 2.37, "N": -1.82}, "mean_basin_volumes_Å3": {"Ca": 11.1, "Ti": 8.2, "Ta": 10.6, "N": 13.3}}, "structure": {"cell": {"a": 6.311, "c": 16.569}, "sites": [["Ca", "3a", 0, 0, 0], ["Ca", "9e", 0.5, 0, 0], ["Ti", "3b", 0, 0, 0.5], ["Ta", "9d", 0.5, 0, 0.5], ["N", "6c", 0, 0, 0.2376], ["N", "18h", 0.1657, 0.8343, 0.0969]], "relaxed_in": "r²SCAN", "starting_structure": "a calculated one from the Alexandria database"}, "ground_state": {"method": "r²SCAN", "program": "our DFT code", "energy_above_hull_meV_per_atom": 21, "magnetic_order": "none"}, "run_times": {"this_property": ["Our DFT code, r²SCAN single point with Bader charges (16 atoms, 11×11×11 k-mesh): 21 s on 16 vCPUs (AMD EPYC)."]}}